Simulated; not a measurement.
{"formula": "Zr3TaN4", "space_group": "R-3m", "property": "orbital make-up of the electronic states", "method": {"name": "r²SCAN, with Löwdin's projections of the states", "program": "our DFT code", "known_error": "In our tests on 61 crystals, our DFT code and VASP agreed within 0.05 eV on a centre and 1 point on a share nine times in ten, but another choice of orbitals often changes a share by 10 to 60% of itself, and typically moves a centre by 0.1 eV, or by 0.3 for an early metal's d and 0.7 for a metal's p."}, "notes": ["Our DFT code projects the states on free atoms' orbitals, made orthogonal by Löwdin's method, and our own script averages over energy, so counts and shares are approximate.", "A shell's centre is the mean energy of the middle 80% of its filled states, over all its element's atoms, and its marks are the means around their 10% and 90% points. Its count includes its share of the bonds, so a formally empty shell has one too.", "What a shell has below the lowest energy that is counted, as in the 2s bands of N, O and F, is left out, so its count can be short.", "Energies are from the Fermi level, and states are counted down to −12 eV. A shell may have gaps between its marks, so its centre is a mean and needn't be a level. Weight in a distant band can pull a mark far out, and the centre too.", "Densities of states are of both spins, and are converged to about 5%, except beside narrow peaks and in dips. Those at the Fermi level are averaged over about 0.1 eV, so beside a steep edge they take in its tail.", "The rest of the states lies in shells that aren't named, such as most elements' outer s, or in no orbital, as between the atoms. Most metals' empty p shells aren't projected on, so their neighbours' counts and shares take in part of that weight.", "These states are calculated without spin–orbit coupling, which would split Ta 5d."], "structure": {"cell": {"a": 3.21, "c": 31.351}, "sites": [["Zr", "3a", 0, 0, 0], ["Zr", "6c", 0, 0, 0.2483], ["Ta", "3b", 0, 0, 0.5], ["N", "6c", 0, 0, 0.1284], ["N", "6c", 0, 0, 0.3761]], "relaxed_in": "r²SCAN", "starting_structure": "a calculated one from the Alexandria database"}, "values": {"filled_shells": {"Zr 4d": {"electrons_per_atom": 2.5, "centre_eV": -4.37, "lower_mark_eV": -7.1, "upper_mark_eV": -0.6}, "Ta 5d": {"electrons_per_atom": 3.3, "centre_eV": -4.61, "lower_mark_eV": -7.7, "upper_mark_eV": -0.6}, "N 2p": {"electrons_per_atom": 4.1, "centre_eV": -5.77, "lower_mark_eV": -7.5, "upper_mark_eV": -3.7}}, "states_at_the_fermi_level_per_eV_per_atom": 0.34, "mean_states_per_eV_per_atom_in_ranges_from_the_fermi_level": {"−1.5 to 0 eV": 0.27, "−0.3 to 0 eV": 0.32, "0 to 0.3 eV": 0.36, "0 to 1.5 eV": 0.41}, "shares_at_the_fermi_level_percent": {"Zr 4d": 56, "Ta 5d": 22, "N 2p": 18, "the rest": 4}, "states_at_the_fermi_level_per_eV_per_atom_of_its_element": {"Zr 4d": 0.51, "Ta 5d": 0.6, "N 2p": 0.12}}, "ground_state": {"method": "r²SCAN", "program": "our DFT code", "energy_above_hull_meV_per_atom": 98, "magnetic_order": "none"}, "notes_on_the_results": {"notes": ["Within 1.5 eV of the Fermi level the density of states, per eV and atom and averaged over about 0.1 eV, is highest (0.50) at the upper end of that range. Within 1.5 eV of the Fermi level it is lowest (0.19) at −1.30 eV."]}, "run_times": {"this_property": ["Our DFT code, r²SCAN single point with density of states (8 atoms, 13×13×13 k-mesh, 24×24×24 k-mesh for the density of states): 31 s on 16 vCPUs (AMD EPYC)."]}}